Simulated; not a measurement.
{"formula": "Tl2MnHf2Se6", "space_group": "C2/m", "property": "refractive index and optical absorption", "method": {"name": "r²SCAN+rVV10 by independent particles, moved to HSE06's gap, without excitons, local fields, phonons or spin–orbit coupling", "program": "dft", "known_error": "We have no test on magnets, and in our tests on 54 other crystals with direct gaps over 1.2 eV, it missed the refractive index measured below the gap by 3% on average."}, "notes": ["In a magnet one shift for all transitions is crude, and those within an ion's own shell, which colour many such crystals, are missing. If p, d or f levels of Tl form a band edge, spin–orbit coupling mixes them, which can brighten a weak or forbidden transition, though not one that parity forbids.", "Spin–orbit coupling, which is left out, narrows the band gap by an estimated 0.09 eV, and may move the onsets by as much.", "The onsets share the error of HSE06's gap. In our tests on 44 magnetic insulators of 3d metals, HSE06 missed the measured gap, mostly an edge of absorption, by 0.7 eV on average, and was usually too wide.", "The remaining notes are on the crystal's structure and ground state.", "Without a U, the gap in r²SCAN+rVV10 of a compound with moments on an open d shell can be several times too narrow.", "r²SCAN+rVV10 can choose the wrong magnetic order, or give one to a crystal that really has none."], "structure": {"cell": {"a": 6.649, "b": 11.492, "c": 8.069, "beta": 105.68}, "sites": [["Tl", "4g", 0, 0.1652, 0], ["Mn", "2c", 0, 0, 0.5], ["Hf", "4h", 0, 0.3324, 0.5], ["Se", "4i", 0.2763, 0, 0.3048], ["Se", "8j", 0.2349, 0.1683, 0.6964]], "relaxed_in": "r²SCAN+rVV10", "starting_structure": "a calculated one from the Alexandria database"}, "values": {"refractive_index_at_long_wavelengths": 2.99, "electronic_permittivity": 8.93, "refractive_index_at_589_nm": 3.71, "refractive_index_at_589_nm_by_polarisation": {"at 13° from c": 3.57, "at 40° from a": 3.72, "at 37° from b": 3.83}, "birefringence_at_long_wavelengths": 0.061, "birefringence_at_589_nm": 0.259, "abbe_number": null, "onset_of_direct_absorption_at_1_per_μm_eV": 1.84, "onset_above_band_gap_eV": 0.33, "onset_of_direct_absorption_at_10_per_μm_eV": 2.21, "direct_absorption_at_589_nm_per_μm": 6.8, "efficiency_of_an_ideal_solar_cell_0.5_μm_thick_by_direct_absorption_percent": 21.5}, "ground_state": {"method": "r²SCAN+rVV10", "program": "dft", "energy_above_hull_meV_per_atom": 10, "magnetic_order": "antiferromagnetic"}, "notes_on_the_results": {"notes": ["Every transition is moved up by 0.34 eV, which makes the least direct gap 1.55 eV, as in HSE06. The band gap in HSE06 is 1.52 eV, and without phonons nothing is absorbed between the two.", "The transition across r²SCAN+rVV10's least direct gap is forbidden or nearly so: its Kane energy 2|p|²/m is under 0.01 eV. The first transition at that point whose mean Kane energy is 1 eV or more lies 0.78 eV higher.", "The polarisations' onsets lie close together: their spread, from where one reaches 1 per μm to where all do, is 0.04 eV.", "Up to 9 eV, the mean ε₂, smoothed by 0.1 eV, has peaks of 11 at 3.3 eV and 11 at 5.3 eV.", "Light of 589 nm lies above the direct gap, so the index there is the real part of a complex one, which we haven't tested and which can change fast with the wavelength. The mean index doesn't rise from 656 nm to 486, where it is 3.61 and 3.49, so it has no Abbe number.", "Sunlight (AM1.5G) offers 28.3 mA/cm² above the band gap of 1.52 eV, of which a film 500 nm thick on a mirror, with no reflection at its front, absorbs 19.3. With only the radiative loss of a perfect absorber with that gap, a film's efficiency would be 21.5%."]}, "run_times": {"this_property": ["HSE06 single point with band energies (22 atoms, 18 k-points, bands at 11 k-points, spin-polarised): 2.2 min on 32 vCPUs (Intel Xeon).", "PBEsol+U single point (22 atoms, 6 k-points, spin-polarised): 27 s on 4 vCPUs (Intel Xeon).", "HSE06 single point (22 atoms, 18 k-points, spin-polarised): 47 s on 32 vCPUs (Intel Xeon).", "r²SCAN+rVV10 single point with independent-particle optics (22 atoms, 90 k-points, 325 bands, k·p interpolation between the k-points, spin-polarised): 6.7 min on 16 vCPUs (Intel Xeon).", "r²SCAN+rVV10 single point with independent-particle optics (22 atoms, 90 k-points, 1 k-point for the optics, 64 empty bands, spin-polarised): 2.4 min on 16 vCPUs (Intel Xeon).", "Together these used 4.0 vCPU-hours."]}}